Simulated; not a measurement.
{"formula": "La2RhCu3Sb4", "space_group": "P-4m2", "property": "Mössbauer parameters", "of": {"nucleus": "121Sb"}, "method": {"name": "r²SCAN", "program": "dft", "known_error": "In our tests its isomer shifts missed 16 measured ones by 0.5 mm/s on average, and its quadrupole couplings missed 83 measured ones of various elements, three of them Sb's, by 10% in the median."}, "notes": ["The parameters are for atoms at rest. Velocities are for the γ ray of 37.13 keV. The coupling is eQVzz, for the ground level's tabulated quadrupole moment Q of −543 mb (Stone, IAEA, INDC(NDS)-0833, 2021). A site's number counts its element's sites in the structure's order.", "The isomer shift is against InSb, from the density at the nucleus by a straight line that is fitted to the measured shifts of 16 sites. In our tests that line put InSb itself at +0.47 mm/s, and not at zero. How well it ranks similar crystals hasn't been tested.", "Spin–orbit coupling is left out, which can move the gradients at and beside Sb. In our tests it moved some heavy elements' by next to nothing, and Bi's in Bi₂Se₃ by over half."], "values": {"sites": {"Sb1": {"isomer_shift_mm_per_s": -1.05, "quadrupole_coupling_mm_per_s": 10.0, "Vzz_1e21_V_per_m2": -22.8, "asymmetry": 0, "Vzz_axis": "along c"}, "Sb2": {"isomer_shift_mm_per_s": -1.04, "quadrupole_coupling_mm_per_s": 9.9, "Vzz_1e21_V_per_m2": -22.6, "asymmetry": 0, "Vzz_axis": "along c"}, "Sb3": {"isomer_shift_mm_per_s": 2.25, "quadrupole_coupling_mm_per_s": 2.73, "Vzz_1e21_V_per_m2": -6.22, "asymmetry": 0.49, "Vzz_axis": "at right angles to c"}}, "mean_isomer_shift_mm_per_s": 0.6}, "structure": {"cell": {"a": 4.61, "c": 10.303}, "sites": [["La", "2g", 0, 0.5, 0.234], ["Rh", "1a", 0, 0, 0], ["Cu", "1b", 0.5, 0.5, 0], ["Cu", "2g", 0, 0.5, 0.6281], ["Sb", "1c", 0.5, 0.5, 0.5], ["Sb", "1d", 0, 0, 0.5], ["Sb", "2g", 0, 0.5, 0.8739]], "relaxed_in": "r²SCAN", "starting_structure": "a calculated one from the Alexandria database"}, "ground_state": {"method": "r²SCAN", "program": "dft", "energy_above_hull_meV_per_atom": 116, "magnetic_order": "none"}, "notes_on_the_results": {"notes": ["By Löwdin's projections, Sb1's valence shell holds 1.72 s and 3.65 p electrons, of which the p orbital along the axis of Vzz holds 1.38 electrons, and the two across it 1.13 each on average; Sb2's valence shell holds 1.72 s and 3.64 p electrons, of which the p orbital along the axis of Vzz holds 1.38 electrons, and the two across it 1.13 each on average; Sb3's valence shell holds 1.53 s and 3.78 p electrons, of which the p orbital along the axis of Vzz holds 1.24 electrons, and the two across it 1.27 each on average. These counts move charge from anions to cations, so they compare only between sites with like neighbours, and to about 0.03 electron. In our tests such counts followed large changes of a gradient, but not always those of about 10%. In a few test crystals an s electron was worth about −19 mm/s of shift, and a p electron +1."]}, "run_times": {"this_property": ["r²SCAN single point with electric field gradients, 2 runs (10 atoms): 34 s (968 k-points) and 74 s (1,800 k-points) on 16 vCPUs (Intel Xeon).", "r²SCAN single point (10 atoms, 384 k-points): 32 s on 4 vCPUs (AMD EPYC).", "Together these used 31 vCPU-minutes."]}}